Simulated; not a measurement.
{"formula": "Mo3Sn", "space_group": "Pm-3n", "property": "surface energy and work function", "of": {"face": "(1 0 0)", "terminations": ["Mo, with Mo2Sn at 1.27 Å beneath it as cut", "Mo2Sn, with Mo at 1.27 Å beneath it as cut"]}, "method": {"name": "r²SCAN on a slab", "program": "dft", "known_error": "In our r²SCAN tests, work functions were 0.2 eV too low on average and up to 0.7 (37 faces of 16 crystals), and five elements' mean surface energies within 21% of measurement; compounds' are untested."}, "notes": ["The surface stress is rough: in our test on one face of a metal, it went from 0.8 to 1.9 N/m with the mesh and the thickness.", "The cut breaks 34.7 Mo–Mo (2.55 to 3.12 Å) and 23.1 Mo–Sn (2.85 Å) bonds per nm², for the two new faces together.", "The slab's two sides differ, so its energy and stress are their means, and any pair of numbers is in the order of the terminations.", "The slab is bare and stoichiometric. A learned potential (PET-OMat) chose its cut and starting positions, from which r²SCAN relaxed it, with its middle held. A reconstruction may have been missed, and no other thickness was tried.", "The values leave out spin–orbit coupling.", "The remaining notes are on the crystal's structure and ground state.", "r²SCAN puts grey tin, the reference for Sn, about 0.1 eV per atom too far below white tin, the metal (against the real difference in Mehl et al., arXiv:2010.07168). So a metal's formation energy can be about 0.1 eV too high for each Sn atom, as our fit to measured intermetallics also finds, with a wide scatter. That changes its energy above the hull only where elemental Sn is a competing phase."], "values": {"mean_surface_energy_J_per_m2": 2.31, "work_function_eV": [4.0, 4.49], "mean_tensile_surface_stress_averaged_over_directions_N_per_m": 2.7, "outer_atoms_move_out_from_slab_middle_A": [{"Mo": -0.22}, {"Mo": -0.24, "Sn": 0.27}]}, "structure": {"cell": {"a": 5.093}, "sites": [["Mo", "6c", 0.25, 0, 0.5], ["Sn", "2a", 0, 0, 0]], "relaxed_in": "r²SCAN", "starting_structure": "a calculated one from the Materials Project", "slab": {"atoms": 24, "thickness_A": 15.3, "surface_cell": {"a": 5.09, "b": 5.09, "gamma": 90.0}}}, "ground_state": {"method": "r²SCAN", "program": "dft", "energy_above_hull_meV_per_atom": 55, "magnetic_order": "none"}, "notes_on_the_results": {"notes": ["Another cut of this face gives 2.09 J/m²."]}, "run_times": {"this_property": ["The learned potential PET-OMat, first guess at the structure, which DFT may not use (8 atoms): 6 s on 4 vCPUs (Intel Xeon).", "The learned potential PET-OMat, screening and relaxations of candidate slabs, 3 runs (at most 112 atoms): from 35 s (1 face) to 2.3 min (8 faces) on 16 vCPUs, summing to 3.5 min.", "r²SCAN relaxation in a fixed cell, 7 runs (cell with vacuum): from 2.0 min (24 atoms, 40 k-points, 6 steps) to 28 min (64 atoms, 15 k-points, 8 steps) on 16 vCPUs, summing to 56 min.", "r²SCAN single point, 9 runs: from 17 s (16 atoms, 832 k-points) to 16 min (64 atoms, 40 k-points, cell with vacuum) on 16 vCPUs, summing to 29 min.", "r²SCAN single point, 3 runs (8 atoms): from 28 s (1,573 k-points) to 75 s (1,584 k-points) on 4 vCPUs (Intel Xeon), summing to 2.9 min.", "Together these used 24 vCPU-hours.", "These runs were for 7 cuts of its faces together."]}}